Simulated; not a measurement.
{"film": "amorphous InGaZnO₄ of low density (5.24 g/cm³)", "defect": "one added O", "series": "Added O atoms in amorphous InGaZnO₄ of low density (5.24 g/cm³), from site to site", "method": "Plane-wave PAW DFT in our DFT code, at the one k-point (¼, ¼, ¼) and at the film's own fixed lattice. r²SCAN found the structures, with the middle of a smooth cutoff at 330 eV in the searches and then at 540 eV. HSE06, DD-PBE0 and HISS are single points at those structures, at 510 eV. DD-PBE0 has 1/ε∞ = 0.307 of exact exchange, by the film's calculated ε∞, and HISS is a double range-separated hybrid. An even number of electrons was relaxed without spin, and then tested for a lower magnetic state in r²SCAN, but in the hybrids only at a peroxide's saddles with a narrow gap. \"HSE06, relaxed\" is no single point, but has each structure converged again in HSE06. At each charge DFT relaxed starting structures about the site. Where a first round of those gave a form of the wanted sort, with an even number of electrons, a learned potential proposed more. The lowest form of that sort was taken, which needn't be the lowest in the cell. Where hops were searched, it then settled, step by step, into any lower minimum that it reaches with its charge kept, either over less than 0.2 eV or, if that minimum is no hop away, by a way no higher than its lowest hop. The film wasn't annealed about it. At −2 the added O is an oxide ion like the rest, and is taken to be the one that is left over when all O are matched to the perfect film's sites by the least movement. At 0 two O are bonded, as a peroxide. The first starts lay within about 3.5 Å of the chosen O, and were followed wherever they relaxed to. The charge −1, which has one hole within 4.2 Å of the added O, was searched from their forms. A single hole counts as trapped if two atoms have at least 0.45 of its spin in r²SCAN, by Hirshfeld's moments. r²SCAN tends to spread a hole, and to distort the film too little about it. It may find none where a hybrid would, and the hybrids' single points may bind one too weakly. That, or a missed form, would make the correlation energy U too low. So a hole was also relaxed in HSE06 directly, with the metals pushed back from one O near the defect, and the spin set there. It began from r²SCAN's lowest minimum, or from the form with no hole, and r²SCAN's starts may include its result. In \"HSE06, relaxed\", levels and comparisons between sites take the lower of the two forms, unless that hole went over 4.2 Å away. Where it's over 0.1 eV the lower, those comparisons leave out the other methods' values that involve this charge, as a film's means always do. They leave out those values in every method where HSE06's hole didn't stay at the defect, and r²SCAN's lies over 0.2 eV above one that spread or went elsewhere. A formation energy has the Fermi level at the same method's conduction edge, counts O from ½O₂ at rest, and has Kumagai and Oba's correction for a charge's images. A level (q/q′) is the Fermi level at which those charges' lowest forms tie. Unless they say otherwise, levels are counted from the same method's conduction edge in the perfect cell, with its atoms at rest, so a positive one is in the band. The valence edge is that cell's highest filled level, and a level under it means that the holes would rather be in the band. Two charges' forms may lie at different places, and what is calculated from both then includes the energy of that move. The edges are from a 2×2×2 mesh through Γ. Electrons that spread over more than a quarter of the atoms are the band's, and give no value. Atoms' charges and spins, lengths and harmonic wavenumbers are r²SCAN's, the last with all but the defect's own atoms held. A free energy adds the ideal gases, those atoms' modes and an O₂'s spin states, less the chosen O's three modes for each O of the film that those atoms include or replace, and no other change in the film's vibrations or edges. To see whether the glass itself had relaxed, each of r²SCAN's forms was undone and relaxed, which can miss a gain. A form one hop away wasn't, and may include one. It's the end of a hop that was recorded, and others may end lower. In, Ga and Zn count as bonded to O, F or N within 2.65, 2.35 and 2.5 Å, and to Cl within 0.35 more. Two anions are bonded within 2.1 Å, or 2.3 with Cl. A metal's count of O leaves out an added O₂. Its bond to O is broken or made if it passes that length by 0.15 Å on both sides. Coordinates are in Å from the middle of the defect's anions, or from the O that has most of a lone hole, as are a form's distances to the chosen site and to other forms. The film's change leaves out any atom that is added or taken out, with its bonds.", "film's_making": "The film is modelled by 8 cubic, periodic and stoichiometric cells of 168 atoms, with no surface and no hydrogen of their own. A learned potential cooled each from a melt, at 10 K/ps from 1,900 to 700 K, in a swollen box that it then released, which left it less dense, with wider voids. r²SCAN relaxed the cells to zero pressure, though a cube keeps a shear stress of about 1 GPa, and aged them: it put a vacancy (neutral, and +2) or a proton at each O, or a hydride beside each metal atom, relaxed, undid that and relaxed again, and kept any form that was over 0.04 eV lower with no O–O or metal–metal bond. A wider search can still find lower ones. A sputtered or ALD film isn't made so, and its structure may differ.", "known_errors": "At 30 sites of ten such defects in three compositions, r²SCAN's search was repeated with up to twice the starts and other random shakes. Of their 55 forms, 51 kept their energy within 0.05 eV. The other four differed by 0.3 to 0.5 eV (20 to 35% of r²SCAN's mean gap), two each way, so a search can miss a lower form. In cells four times as large, relaxed again in r²SCAN at the lower cutoff and with no new search, 55 formation energies moved by 0.13 eV, and 39 levels by 0.12 (root mean squares; both about 9% of that gap). Those of charged added O, of two holes and of two trapped electrons moved by up to 0.5. At the same structures, 16 r²SCAN levels differed in VASP by 0.04 eV, and 47 formation energies by 0.08 (root mean squares; 3 and 6% of that gap). From each method's conduction edge, 27 two-electron levels of added O, and of N, F or Cl in an O's place, lay on average 0.60 eV higher in r²SCAN than in the RPA with G₀W₀'s edge, and 0.42 higher in HSE06 (20 and 14% of G₀W₀'s gap). DD-PBE0's and HISS's differed from the RPA's by 2 and 4% of it (root mean squares).", "lab_check": "No energy or level of this defect in an amorphous film was compared with a measurement, so those and their trends with composition are unchecked. We found no sound measured energy of a peroxide of In, Ga or Zn. In crystals, the enthalpies of making Li₂O₂, SrO₂ and BaO₂ from their metals' oxides and O₂ were compared with measured ones, at 298 K and with r²SCAN's harmonic modes. HSE06's were too high by 0.29 eV for each added O (a root mean square; 49% of their size), which misses our bar of 0.2 eV, DD-PBE0's by 49%, HISS's by 41% and r²SCAN's by 27%. HSE06's changes between metals were off by 17% of the measured changes, within our bar of 50%. HSE06's gap of amorphous InGaZnO₄ is 21% under measured ones, and DD-PBE0's and HISS's are 8 to 9% over.", "cell": {"atoms": "In24 Ga24 Zn24 O96", "side_Å": 13.47, "film's_density_g/cm³": 5.24}, "site": "cell 3, site 140, an O that was chosen at random, apart from its cell's others", "cell's_gap_eV": {"r²SCAN": 1.25, "HSE06": 2.36, "DD-PBE0": 3.6, "HISS": 3.22, "HSE06, relaxed": 2.39}, "calculated_static_permittivity_in_the_correction": 10.0, "charges": [{"charge": "0", "starting_structures": "42", "it_is": "a peroxide ion", "bonds": ["O–O at 1.475 Å"], "its_anions": [{"atom": "O", "its_metals_(and_how_many_O_each_has)": "Ga at 1.87 Å (4 O), Zn at 2.11 Å (4 O)", "Bader_charge_e": -0.73}, {"atom": "O", "its_metals_(and_how_many_O_each_has)": "Ga at 1.91 Å (4 O), In at 2.54 Å (6 O)", "Bader_charge_e": -0.67}], "from_the_chosen_site_Å": 3.54, "film's_change": {"furthest_move": "Ga by 0.68 Å", "move_over_0.5_Å": "2 Ga and 3 O", "bonds_broken": "1 Ga–O", "bonds_made": "1 In–O, 1 Ga–O and 1 Zn–O"}, "atoms_within_3.5_Å_xyz": "O 0.61 0.20 0.37; O -0.61 -0.20 -0.37; Ga 2.00 -1.02 0.10; Ga -1.51 1.40 -0.90; Zn 0.81 2.24 0.89; O -0.69 2.81 -0.18; O 1.28 -2.55 0.78; In -2.68 -1.29 0.61; O -1.42 -1.64 2.23; Ga 0.29 -2.14 2.26; O -3.16 0.90 -0.20; O 1.17 1.67 2.77; O 3.21 -0.11 1.27; O -2.04 0.94 -2.63", "its_own_atoms'_wavenumbers_cm⁻¹": [904, 574, 485, 264, 216, 174], "formation_energy_eV": {"r²SCAN": 0.89, "HSE06": 1.19, "DD-PBE0": 1.23, "HISS": 1.27, "HSE06, relaxed": 1.2}, "to_add_for_a_free_energy_eV": {"against": "0.2 bar of O₂"}}, {"charge": "−1", "starting_structures": "9, of which 7 trapped their charge on other atoms", "its_anions": [{"atom": "O", "its_metals_(and_how_many_O_each_has)": "Ga at 1.84 Å (4 O), Ga at 1.91 Å (5 O)", "Bader_charge_e": -0.95, "spin": 0.57}], "atoms_with_at_least_0.1_of_the_hole's_spin": [{"atom": "O", "its_metals_(and_how_many_O_each_has)": "Ga at 1.84 Å (4 O), Ga at 1.91 Å (5 O)", "Bader_charge_e": -0.95, "spin": 0.57, "is_the_defect's_own_atom": true}, {"atom": "O", "its_metals_(and_how_many_O_each_has)": "Ga at 1.87 Å (4 O), Ga at 1.92 Å (5 O), In at 2.58 Å (5 O)", "Bader_charge_e": -1.12, "spin": 0.37, "from_the_first_Å": 2.28, "is_the_defect's_own_atom": false}], "from_the_chosen_site_Å": 4.78, "film's_change": {"furthest_move": "O by 1.07 Å", "move_over_0.5_Å": "6 O, 2 In and 1 Zn", "bonds_broken": "1 In–O and 1 Ga–O", "bonds_made": "1 In–O and 1 Zn–O"}, "atoms_within_3.5_Å_xyz": "O 0.00 0.00 0.00; Ga -1.45 0.01 1.12; Ga 0.16 1.40 -1.30; O 0.20 2.23 0.44; O 1.23 0.50 -2.49; O -1.53 0.86 -2.30; Ga 0.52 1.78 2.23; O -0.97 0.81 2.70; O -2.94 0.65 0.26; O -1.76 -1.61 1.88; Ga -2.91 -0.01 -1.44", "formation_energy_eV": {"r²SCAN": 0.49, "HSE06": 0.49, "DD-PBE0": -0.04, "HISS": 0.12, "HSE06, relaxed": 0.49}, "of_which_the_images'_correction_in_r²SCAN_eV": 0.12, "the_hole_as_it_relaxed_in_HSE06_directly,_with_that_method's_lengths_and_spins": {"its_anions": [{"atom": "O", "its_metals_(and_how_many_O_each_has)": "Ga at 1.83 Å (4 O), Ga at 1.92 Å (5 O)", "spin": 0.59}], "atoms_with_at_least_0.1_of_the_hole's_spin": [{"atom": "O", "its_metals_(and_how_many_O_each_has)": "Ga at 1.83 Å (4 O), Ga at 1.92 Å (5 O)", "spin": 0.59, "is_the_defect's_own_atom": true}, {"atom": "O", "its_metals_(and_how_many_O_each_has)": "Ga at 1.86 Å (4 O), Ga at 1.91 Å (5 O)", "spin": 0.38, "from_the_first_Å": 2.24, "is_the_defect's_own_atom": false}], "from_the_chosen_site_Å": 4.77, "from_the_other_charges'_forms_Å": {"0": 3.4, "−2": 1.1}, "film's_change": {"furthest_move": "O by 0.99 Å", "move_over_0.5_Å": "5 O, 2 In and 1 Zn", "bonds_broken": "1 In–O and 1 Ga–O", "bonds_made": "1 In–O and 1 Zn–O"}, "formation_energy_eV": {"HSE06, relaxed": 0.49}}}, {"charge": "−2", "starting_structures": "39", "it_is": "an oxide ion", "its_anions": [{"atom": "O", "its_metals_(and_how_many_O_each_has)": "Ga at 1.82 Å (4 O), Ga at 1.87 Å (4 O), Ga at 2.04 Å (5 O)", "Bader_charge_e": -1.33}], "from_the_chosen_site_Å": 5.87, "film's_change": {"furthest_move": "O by 1.45 Å", "move_over_0.5_Å": "5 O, 2 Zn, 1 In and 1 Ga", "bonds_broken": "2 In–O, 2 Ga–O and 2 Zn–O", "bonds_made": "1 In–O and 2 Zn–O"}, "atoms_within_3.5_Å_xyz": "O 0.00 0.00 0.00; Ga -0.71 -0.12 1.67; Ga 1.35 1.23 -0.39; Ga -1.87 -0.22 -0.79; O -2.38 0.26 0.92; O -1.13 0.54 -2.31; O 2.10 0.34 -1.81; O 2.17 1.56 1.15; O -1.93 -2.15 -0.70; In 0.58 -0.52 -2.96; O -0.82 -1.78 2.42; O 0.00 0.62 3.17; O 1.01 2.92 -1.19; O 0.64 -2.51 -2.18", "its_own_atoms'_wavenumbers_cm⁻¹": [708, 484, 287], "formation_energy_eV": {"r²SCAN": -0.8, "HSE06": -1.16, "DD-PBE0": -2.24, "HISS": -2.03, "HSE06, relaxed": -1.23}, "of_which_the_images'_correction_in_r²SCAN_eV": 0.52, "to_add_for_a_free_energy_eV": {"against": "0.2 bar of O₂"}}], "between_the_charges'_forms_in_r²SCAN_Å": {"0 and −1": 3.4, "0 and −2": 4.4, "−1 and −2": 1.1}, "levels_from_the_conduction_edge_eV": {"(0/−2)": {"r²SCAN": -0.85, "HSE06": -1.18, "DD-PBE0": -1.73, "HISS": -1.65, "HSE06, relaxed": -1.21}, "(0/−1)": {"r²SCAN": -0.41, "HSE06": -0.7, "DD-PBE0": -1.26, "HISS": -1.15, "HSE06, relaxed": -0.71}, "(−1/−2)": {"r²SCAN": -1.29, "HSE06": -1.65, "DD-PBE0": -2.2, "HISS": -2.16, "HSE06, relaxed": -1.72}}, "those_levels_over_the_valence_edge_eV": {"(0/−2)": {"r²SCAN": 0.4, "HSE06": 1.18, "DD-PBE0": 1.87, "HISS": 1.57, "HSE06, relaxed": 1.17}, "(0/−1)": {"r²SCAN": 0.84, "HSE06": 1.66, "DD-PBE0": 2.34, "HISS": 2.07, "HSE06, relaxed": 1.68}, "(−1/−2)": {"r²SCAN": -0.04, "HSE06": 0.7, "DD-PBE0": 1.4, "HISS": 1.06, "HSE06, relaxed": 0.67}}, "correlation_energy_U,_the_second_electron's_level_less_the_first's_eV": {"r²SCAN": -0.88, "HSE06": -0.96, "DD-PBE0": -0.94, "HISS": -1.01, "HSE06, relaxed": -1.01}, "stablest_of_these_charges_at_the_conduction_edge,_before_any_hop": {"r²SCAN": "−2", "HSE06": "−2", "DD-PBE0": "−2", "HISS": "−2", "HSE06, relaxed": "−2"}, "those_methods_agree_on_it": true, "notes": ["At charge −1, r²SCAN's search also reached a form that is 0.34 eV lower, but isn't counted, as it traps its charge on other atoms.", "In r²SCAN the level (−1/−2) is under the valence edge, so that charge's holes would rather be in the band."], "note_on_the_runs": "A run of rough relaxations has up to four, with the time of all and the steps of the longest.", "run_times": ["rough r²SCAN relaxations of a search, in our DFT code, 38 runs (168 to 169 atoms): 213 to 2,891 s each on 4 vCPUs (AMD EPYC, Intel Xeon).", "relaxations with a learned potential, and not DFT, 2 runs (169 atoms): 6 to 7 s each on one shared H100.", "r²SCAN relaxation and single point, in our DFT code, 6 runs (168 to 169 atoms): 263 to 1,529 s each on 8 vCPUs (AMD EPYC, Intel Xeon).", "single points in HSE06, DD-PBE0, HISS, with the search for lower states, in our DFT code, 4 runs (169 atoms): 67 to 129 s each on one H100.", "HSE06 relaxation and single point, in our DFT code, 5 runs (169 atoms): 26 to 106 s each on one H100.", "r²SCAN force constants by finite differences, in our DFT code, 3 runs (168 to 169 atoms): 307 to 675 s each on 8 vCPUs (AMD EPYC, Intel Xeon).", "the molecule O₂ in each method, in our DFT code (2 atoms): 46 s on one H200.", "rough r²SCAN relaxations of a search, in our DFT code (168 atoms): 80 s on 8 vCPUs (AMD EPYC).", "single points in HSE06, DD-PBE0, HISS, with the search for lower states, in our DFT code (168 atoms): 42 s on one H200.", "HSE06 relaxation and single point, in our DFT code (168 atoms): 24 s on one H200.", "single points in r²SCAN, HSE06, DD-PBE0, HISS, with the search for lower states, in our DFT code (168 atoms): 137 s on one H200.", "single points in HSE06, with the search for lower states, in our DFT code (168 atoms): 43 s on one H200."]}